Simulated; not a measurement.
{"material": "amorphous SiO₂/largely crystalline HfO₂ with an oxide layer of 50% C and 50% Dy", "family": "dipole layers between amorphous silica and largely crystalline hafnia", "design": {"dopant": "Dy", "codopant": "C", "share": 50}, "added_cations_1e14_per_cm2": {"C": 3.63, "Dy": 3.63}, "method": "Learned potentials made this structure. NEP89 quenched the two films, and PET-MAD relaxed them, and then, with every mass set to 25 u, melted the middle of the stack at 5000 K, held it at 3200 K for 4.5 ps, cooled it to 1400 K in 9 ps and then to 100 K, and relaxed it. r²SCAN in our DFT code at 500 eV (PAW, Γ point, dipole correction) then relaxed it for up to 12 steps, towards 0.12 eV/Å. Atoms tagged 0 stayed where the potentials put them, and those tagged 2 moved as one body. The undoped stacks' and crystalline oxides' values were calculated beforehand in our DFT code, with the same PAW files. A threshold shift is the vacuum step of a blank, which is the same stack with a layer of HfO₂, less this stack's. The learned potential is poor for open 4f shells, so it melted Y in place of Dy, and only the DFT relaxation tells the two apart. There Dy is trivalent, with its 4f electrons held in the core, so their levels are left out of the gap. In trials with C alone, no chain of bonds joined the silica to the hafnia in 12 of 16 cells. The shift of such a cell is that of two separate faces with the oxide between them, and not of a bonded gate stack. About half of the carbon was free CO₂.", "check_against_measurements": "This method missed its check: for six elements, differences between mean shifts were 0.32 V off, where 0.25 was allowed and predicting no change gives 0.44. That supports a large change's direction, and not its size. The other quantities are unchecked. No measured shift was compared for C. Measured with Dy alone, in other stacks: about −0.25 V from a 1 nm cap, of which an unknown share reached the interface (Van Elshocht et al., Journal of Vacuum Science and Technology B 27, 209, 2009).", "limits": "There is no silicon channel, gate metal or fixed charge, and the layer was put at the interface by hand. The potentials have no explicit long-range electrostatics. PET-MAD's energies favour large dipoles more than r²SCAN's do, so it probably exaggerates differences between layers. The slab's free faces can set its gap. The melt's height is fixed by an assumed volume for each oxide, which the added thickness mostly repeats.", "note": "This is one small glass. Its step scatters from glass to glass by 0.6 to 1.2 V, depending on the layer, so only the mean of many is a prediction. A state's shares are as our DFT code divides it among the atoms, and another division would give other shares.", "caution": "Some of these results are doubtful; see the notes after them.", "zero_of_the_shifts": "The blank only adds HfO₂ to HfO₂, which should shift nothing, yet its vacuum step lies 0.26 ± 0.05 V from that of the stack with no layer, for an unknown cause. So the zero of these shifts is unsure by about that much, and those from the blank were mostly more negative than the measured ones.", "threshold_shift_of_all_cells_V": {"mean": -0.302, "standard_error": 0.087, "cells": 124, "mean_from_the_stack_with_no_layer": -0.033}, "r2SCAN": {"vacuum_step_hafnia_less_silica_eV": -0.277, "slab_gap_eV": 4.299, "highest_filled_state_shares": {"O": 0.93, "Si": 0.0, "Hf": 0.04, "C": 0.0, "Dy": 0.03}, "lowest_empty_state_shares": {"O": 0.61, "Si": 0.39, "Hf": 0.0, "C": 0.0, "Dy": 0.0}, "threshold_shift_V": -1.342, "largest_force_left_eV_per_angstrom": 0.174, "dopants": {"C": {"effective_coordination_number": 2.94, "oxygen_bond_angstrom": 1.28, "share_of_its_oxygens_on_Si": 0.0, "share_of_its_oxygens_on_Hf": 0.67}, "Dy": {"effective_coordination_number": 5.82, "oxygen_bond_angstrom": 2.275, "share_of_its_oxygens_on_Si": 0.35, "share_of_its_oxygens_on_Hf": 0.5}}, "Si_O_Si_bridges": 43, "oxygens_on_one_Si": 9, "O_O_bonds": 0}, "structure_from_the_learned_potentials": {"cell_angstrom": [10.5, 10.5, 30.0], "elements": "O O O O O O Si Si O Si Si O Si Si O O O Si O O O O O Si O Si O O O O O O Si O O Si Si Si O Si O O O O Si O O O Si O O Si Si Si O Si O O O Si O Si O O O Si O O O Si O O O Hf O Hf O O Hf O O O O O Hf Hf O O O O O O Hf O Hf O O O O Hf O O O O O O Hf Hf Hf Hf O O Hf O O O Hf Hf O O O Hf O O O Hf Hf Hf O Hf O O O Hf Hf O O Hf O O O O O Hf O O O O C O Dy O Dy Dy O O O C C O C Dy O O O O", "tags": "0100101101011100000011111000011001011101100101010000111000100011111111112112211222121222121121121111222111121211222221222121222221211211121121111111111111111111111111", "positions_angstrom": [[6.141, 8.973, 7.507], [7.997, 3.196, 11.05], [9.391, 1.949, 9.267], [10.166, 5.298, 6.461], [0.793, 7.828, 10.162], [6.963, 2.756, 8.619], [8.336, 3.183, 9.368], [1.874, 0.475, 14.468], [1.742, 6.793, 5.689], [4.842, 8.911, 10.607], [8.683, 5.002, 7.067], [8.654, 0.268, 11.291], [9.145, 3.452, 12.416], [3.543, 8.622, 13.33], [5.403, 3.307, 6.661], [3.148, 7.397, 7.865], [1.824, 9.548, 8.19], [3.17, 6.574, 6.461], [3.683, 3.306, 8.639], [4.172, 9.455, 9.256], [6.311, 9.455, 10.974], [0.18, 3.329, 11.935], [8.982, 6.891, 11.097], [3.796, 3.498, 10.274], [5.001, 7.363, 10.305], [0.199, 6.823, 6.211], [8.494, 9.266, 6.783], [4.538, 7.1, 5.732], [6.724, 8.22, 5.211], [2.597, 2.831, 11.109], [2.272, 4.366, 13.273], [7.877, 6.436, 6.845], [0.592, 8.653, 8.777], [3.952, 5.07, 10.671], [10.077, 9.801, 9.26], [9.031, 0.394, 9.722], [10.486, 7.412, 11.534], [6.325, 2.865, 11.902], [7.638, 0.006, 9.021], [7.825, 6.17, 11.992], [4.706, 8.906, 14.432], [3.407, 5.007, 6.712], [8.854, 4.558, 8.64], [0.895, 6.204, 12.162], [5.357, 8.448, 6.15], [8.667, 4.962, 12.757], [4.016, 9.436, 6.492], [6.244, 3.736, 13.194], [8.147, 7.855, 6.001], [7.968, 3.675, 6.381], [6.979, 1.038, 6.674], [7.304, 10.127, 7.494], [1.715, 3.055, 12.467], [5.29, 5.829, 10.122], [3.088, 0.711, 15.502], [4.506, 4.257, 7.628], [0.11, 7.644, 7.613], [5.345, 5.358, 8.541], [6.394, 1.298, 12.145], [3.329, 9.028, 7.94], [9.567, 7.525, 5.233], [6.842, 2.643, 7.009], [8.791, 2.389, 13.509], [7.354, 9.861, 13.398], [3.894, 9.228, 11.872], [7.177, 10.425, 11.914], [5.254, 2.945, 10.71], [2.201, 9.432, 13.846], [6.697, 5.572, 10.931], [1.999, 5.984, 13.329], [10.282, 8.459, 12.723], [1.795, 1.708, 13.38], [10.335, 3.552, 24.787], [5.051, 0.685, 20.411], [6.252, 0.228, 16.014], [10.333, 10.242, 23.261], [5.084, 9.124, 22.974], [6.884, 5.232, 21.214], [6.998, 4.111, 19.486], [5.083, 6.402, 22.775], [5.084, 3.872, 22.965], [6.832, 3.552, 24.784], [4.685, 3.841, 15.757], [8.583, 9.127, 22.968], [3.224, 3.937, 19.551], [6.834, 4.99, 23.255], [10.336, 6.358, 24.726], [10.331, 1.108, 24.738], [8.829, 3.01, 20.003], [1.583, 9.122, 22.97], [10.434, 5.204, 21.121], [4.199, 6.543, 16.911], [1.583, 7.65, 24.358], [3.323, 10.343, 21.165], [5.08, 6.572, 20.707], [8.584, 3.877, 22.972], [6.844, 3.724, 17.59], [3.414, 7.601, 20.567], [8.588, 5.504, 19.183], [6.799, 8.328, 14.671], [5.091, 1.151, 22.777], [8.584, 6.404, 22.772], [3.331, 8.798, 24.789], [6.844, 10.474, 21.132], [4.538, 2.378, 17.445], [7.843, 2.205, 16.007], [4.455, 10.14, 16.531], [1.584, 2.403, 24.363], [8.503, 6.807, 20.728], [5.083, 7.651, 24.361], [7.168, 7.057, 13.171], [5.042, 4.97, 19.372], [10.336, 4.988, 23.255], [3.334, 6.355, 24.73], [1.588, 6.399, 22.772], [10.332, 8.799, 24.785], [3.334, 10.236, 23.26], [6.704, 1.588, 17.566], [6.833, 6.358, 24.729], [6.834, 8.8, 24.787], [8.585, 1.157, 22.777], [1.719, 0.973, 20.566], [1.586, 3.87, 22.968], [5.044, 0.126, 18.459], [3.335, 3.549, 24.786], [3.335, 4.988, 23.256], [8.583, 7.654, 24.357], [5.085, 2.404, 24.359], [3.336, 1.107, 24.73], [8.45, 1.047, 20.433], [1.58, 1.15, 22.78], [6.728, 7.651, 20.366], [3.591, 2.168, 20.341], [6.834, 10.242, 23.262], [10.31, 4.248, 19.389], [10.314, 0.368, 20.974], [10.252, 7.754, 20.693], [8.584, 2.404, 24.364], [2.681, 9.039, 17.17], [1.237, 2.786, 19.677], [6.838, 1.11, 24.738], [8.544, 8.851, 15.392], [3.115, 4.055, 17.361], [1.55, 6.826, 20.667], [3.225, 5.094, 21.181], [6.06, 6.422, 15.64], [1.482, 6.432, 14.811], [3.257, 7.026, 13.112], [9.76, 5.65, 16.594], [8.774, 5.408, 15.875], [2.015, 6.13, 17.02], [6.37, 2.195, 19.797], [0.095, 8.353, 14.799], [6.972, 4.112, 15.304], [0.371, 0.149, 15.034], [8.178, 0.659, 18.538], [1.571, 7.921, 18.66], [5.245, 7.029, 16.447], [2.031, 9.058, 18.291], [10.29, 6.827, 16.683], [4.154, 3.418, 16.798], [8.612, 0.649, 14.846], [1.668, 5.397, 19.142], [10.41, 4.7, 17.256], [5.61, 8.261, 16.693], [1.84, 10.148, 18.927]]}, "structure_after_r2SCAN": {"cell_angstrom": [10.5, 10.5, 30.0], "elements": "O O O O O O Si Si O Si Si O Si Si O O O Si O O O O O Si O Si O O O O O O Si O O Si Si Si O Si O O O O Si O O O Si O O Si Si Si O Si O O O Si O Si O O O Si O O O Si O O O Hf O Hf O O Hf O O O O O Hf Hf O O O O O O Hf O Hf O O O O Hf O O O O O O Hf Hf Hf Hf O O Hf O O O Hf Hf O O O Hf O O O Hf Hf Hf O Hf O O O Hf Hf O O Hf O O O O O Hf O O O O C O Dy O Dy Dy O O O C C O C Dy O O O O", "tags": "0100101101011100000011111000011001011101100101010000111000100011111111112112211222121222121121121111222111121211222221222121222221211211121121111111111111111111111111", "positions_angstrom": [[6.141, 8.973, 7.507], [7.976, 3.126, 11.013], [9.391, 1.949, 9.267], [10.166, 5.298, 6.461], [0.83, 7.841, 10.153], [6.963, 2.756, 8.619], [8.337, 3.177, 9.352], [1.925, 0.297, 14.36], [1.742, 6.793, 5.689], [4.851, 8.842, 10.569], [8.683, 5.002, 7.067], [8.667, 0.208, 11.297], [9.142, 3.449, 12.346], [3.516, 8.421, 13.208], [5.403, 3.307, 6.661], [3.148, 7.397, 7.865], [1.824, 9.548, 8.19], [3.17, 6.574, 6.461], [3.683, 3.306, 8.639], [4.172, 9.455, 9.256], [6.354, 9.339, 10.854], [0.154, 3.139, 11.871], [8.968, 6.949, 10.988], [3.816, 3.377, 10.261], [4.887, 7.286, 10.296], [0.199, 6.823, 6.211], [8.494, 9.266, 6.783], [4.538, 7.1, 5.732], [6.724, 8.22, 5.211], [2.579, 2.677, 11.007], [2.265, 4.211, 13.115], [7.877, 6.436, 6.845], [0.592, 8.653, 8.777], [4.033, 4.919, 10.726], [10.077, 9.801, 9.26], [9.036, 0.391, 9.723], [10.493, 7.329, 11.476], [6.318, 2.731, 11.806], [7.638, 0.006, 9.021], [7.837, 6.189, 11.897], [4.617, 8.52, 14.384], [3.407, 5.007, 6.712], [8.854, 4.558, 8.64], [0.848, 6.005, 11.93], [5.357, 8.448, 6.15], [8.731, 4.977, 12.575], [4.016, 9.436, 6.492], [6.203, 3.685, 13.018], [8.147, 7.855, 6.001], [7.968, 3.675, 6.381], [6.979, 1.038, 6.674], [7.304, 10.127, 7.494], [1.706, 2.881, 12.366], [5.286, 5.774, 10.13], [3.123, 0.468, 15.418], [4.506, 4.257, 7.628], [0.11, 7.644, 7.613], [5.345, 5.358, 8.541], [6.437, 1.18, 12.135], [3.329, 9.028, 7.94], [9.567, 7.525, 5.233], [6.842, 2.643, 7.009], [8.734, 2.505, 13.531], [7.334, 9.675, 13.308], [3.98, 9.192, 11.868], [7.166, 10.285, 11.854], [5.243, 2.711, 10.62], [2.206, 9.276, 13.705], [6.735, 5.563, 10.832], [1.953, 5.82, 13.102], [10.356, 8.267, 12.76], [1.825, 1.544, 13.285], [10.338, 3.009, 24.391], [5.036, 0.246, 20.157], [6.089, -0.341, 15.782], [10.336, 9.699, 22.866], [5.087, 8.581, 22.578], [6.897, 4.715, 20.833], [7.041, 3.598, 19.139], [5.086, 5.859, 22.379], [5.087, 3.329, 22.569], [6.834, 3.01, 24.389], [4.75, 3.264, 15.492], [8.586, 8.584, 22.573], [3.264, 3.4, 19.106], [6.836, 4.448, 22.859], [10.339, 5.815, 24.331], [10.334, 0.566, 24.343], [8.88, 2.476, 19.611], [1.586, 8.579, 22.574], [10.446, 4.65, 20.733], [4.189, 6.08, 16.527], [1.586, 7.107, 23.963], [3.297, 9.821, 20.757], [5.094, 6.045, 20.31], [8.587, 3.334, 22.577], [6.932, 3.186, 17.264], [3.431, 7.073, 20.174], [8.62, 4.974, 18.801], [6.832, 8.195, 14.704], [5.094, 0.608, 22.382], [8.586, 5.862, 22.376], [3.333, 8.255, 24.393], [6.842, 9.956, 20.757], [4.486, 2.2, 17.446], [7.683, 1.614, 15.662], [4.31, 9.61, 16.33], [1.586, 1.86, 23.968], [8.526, 6.28, 20.34], [5.086, 7.108, 23.966], [7.16, 7.023, 13.075], [5.084, 4.48, 18.967], [10.339, 4.446, 22.86], [3.337, 5.813, 24.335], [1.591, 5.856, 22.377], [10.335, 8.257, 24.39], [3.336, 9.694, 22.865], [6.628, 1.06, 17.281], [6.836, 5.816, 24.334], [6.837, 8.258, 24.392], [8.588, 0.614, 22.382], [1.724, 0.493, 20.18], [1.588, 3.327, 22.573], [4.943, -0.274, 18.163], [3.338, 3.007, 24.39], [3.337, 4.445, 22.86], [8.586, 7.112, 23.961], [5.088, 1.862, 23.964], [3.339, 0.565, 24.334], [8.452, 0.532, 20.063], [1.582, 0.607, 22.385], [6.753, 7.123, 19.992], [3.569, 1.707, 20.1], [6.837, 9.7, 22.867], [10.35, 3.736, 18.986], [10.326, -0.145, 20.56], [10.273, 7.213, 20.328], [8.587, 1.861, 23.968], [2.321, 8.472, 16.61], [1.28, 2.259, 19.2], [6.841, 0.567, 24.342], [8.624, 8.717, 15.288], [3.016, 3.681, 16.887], [1.586, 6.285, 20.319], [3.257, 4.554, 20.777], [6.171, 6.081, 15.448], [1.442, 6.233, 14.578], [3.177, 6.876, 12.833], [9.766, 5.276, 16.3], [8.77, 5.054, 15.588], [2.009, 5.75, 16.714], [6.392, 1.698, 19.494], [0.205, 8.166, 14.855], [7.051, 3.667, 15.075], [0.443, -0.002, 14.952], [8.118, 0.133, 18.174], [1.572, 7.456, 18.371], [5.282, 6.597, 16.219], [1.893, 8.567, 17.865], [10.255, 6.46, 16.477], [4.124, 3.047, 16.535], [8.819, 0.427, 14.46], [1.688, 4.893, 18.779], [10.458, 4.292, 16.86], [5.585, 7.807, 16.62], [1.833, 9.698, 18.428]]}, "notes_on_the_results": {"known_limit": "Where our DFT code holds a lanthanide's 4f shell in the core, it uses pslibrary's PAW files with an added f projector. That projector was set by agreement with VASP, so a repeat in VASP isn't wholly independent. "}, "run_times": ["melt and quench of 2 cells with the learned potential PET-MAD, 64 runs (166 atoms): 3,417 to 6,874 s each on 4 vCPUs (AMD EPYC, Intel Xeon).", "r²SCAN relaxation in our DFT code, 124 runs (166 atoms): 164 to 922 s each on 16 vCPUs (AMD EPYC, Intel Xeon).", "HSE06 single point in our DFT code, 4 runs (166 atoms): 474 to 797 s each on 16 vCPUs (AMD EPYC, Intel Xeon)."]}